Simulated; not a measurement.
{"material": "amorphous SiO₂/largely crystalline HfO₂ with an oxide layer of 75% Th and 25% Sr", "family": "dipole layers between amorphous silica and largely crystalline hafnia", "design": {"dopant": "Sr", "codopant": "Th", "share": 75}, "added_cations_1e14_per_cm2": {"Sr": 1.81, "Th": 5.44}, "method": "Learned potentials made this structure. NEP89 quenched the two films, and PET-MAD relaxed them, and then, with every mass set to 25 u, melted the middle of the stack at 5000 K, held it at 3200 K for 4.5 ps, cooled it to 1400 K in 9 ps and then to 100 K, and relaxed it. r²SCAN at 500 eV (PAW, Γ point, dipole correction) then relaxed it for up to 12 steps, towards 0.12 eV/Å. Atoms tagged 0 stayed where the potentials put them, and those tagged 2 moved as one body. The undoped stacks' and crystalline oxides' values were calculated beforehand in the DFT code, with the same PAW files. A threshold shift is the vacuum step of a blank, which is the same stack with a layer of HfO₂, less this stack's.", "check_against_measurements": "This method missed its check: for six elements, differences between mean shifts were 0.32 V off, where 0.25 was allowed and predicting no change gives 0.44. That supports a large change's direction, and not its size. The other quantities are unchecked. Measured with Sr alone, in other stacks: the most negative of five caps of unknown dose (Kirsch et al., Applied Physics Letters, 2008), whose shifts were 0.25 to 0.6 V in size (Sivasubramani et al., VLSI Symposium 2007). No measured shift was compared for Th.", "limits": "There is no silicon channel, gate metal or fixed charge, and the layer was put at the interface by hand. The potentials have no explicit long-range electrostatics. PET-MAD's energies favour large dipoles more than r²SCAN's do, so it probably exaggerates differences between layers. The slab's free faces can set its gap. The melt's height is fixed by an assumed volume for each oxide, which the added thickness mostly repeats.", "note": "This is one small glass. Its step scatters from glass to glass by 0.6 to 1.2 V, depending on the layer, so only the mean of many is a prediction. A state's shares are as the DFT code divides it among the atoms, and another division would give other shares.", "zero_of_the_shifts": "The blank only adds HfO₂ to HfO₂, which should shift nothing, yet its vacuum step lies 0.26 ± 0.05 V from that of the stack with no layer, for an unknown cause. So the zero of these shifts is unsure by about that much, and those from the blank were mostly more negative than the measured ones.", "threshold_shift_of_all_cells_V": {"mean": -0.555, "standard_error": 0.072, "cells": 128, "mean_from_the_stack_with_no_layer": -0.291}, "r2SCAN": {"vacuum_step_hafnia_less_silica_eV": -0.789, "slab_gap_eV": 3.846, "highest_filled_state_shares": {"O": 0.94, "Si": 0.0, "Hf": 0.02, "Th": 0.04, "Sr": 0.0}, "lowest_empty_state_shares": {"O": 0.4, "Si": 0.0, "Hf": 0.56, "Th": 0.04, "Sr": 0.0}, "threshold_shift_V": -1.052, "largest_force_left_eV_per_angstrom": 0.355, "dopants": {"Sr": {"effective_coordination_number": 3.9, "oxygen_bond_angstrom": 2.48, "share_of_its_oxygens_on_Si": 0.43, "share_of_its_oxygens_on_Hf": 0.57}, "Th": {"effective_coordination_number": 6.18, "oxygen_bond_angstrom": 2.361, "share_of_its_oxygens_on_Si": 0.2, "share_of_its_oxygens_on_Hf": 0.77}}, "Si_O_Si_bridges": 44, "oxygens_on_one_Si": 8, "O_O_bonds": 0}, "structure_from_the_learned_potentials": {"cell_angstrom": [10.5, 10.5, 30.0], "elements": "O Si O Si O O Si Si O Si O Si O O O O Si O O O O Si Si O O O Si O O O O O Si O O O O Si O O O O Si O O Si Si Si O O O Si O O Si O O O O O O Si Si O O O O O Si Si Si Si O Hf O O Hf O O O Hf Hf O O O Hf O Hf O Hf O O Hf O O O O Hf O O O O O Hf Hf O O Hf Hf O O Hf Hf O Hf O O Hf O O O O O O O O Hf O Hf O Hf O O O O O O Hf O O O Hf Hf Hf Th Sr O Th O O Th O O O O O O O O Th Sr Th O O Th O", "tags": "0011100001111100010101111001100101010111011010111111001101100000000000111122222221121211112122221211111121212222222221211112222111221212111121111111111111111111111111", "positions_angstrom": [[10.264, 2.8, 5.552], [2.263, 7.018, 7.097], [7.196, 5.427, 14.763], [6.817, 0.523, 12.4], [4.161, 9.046, 10.041], [3.798, 2.827, 8.342], [10.419, 5.594, 7.592], [8.931, 3.667, 6.061], [3.517, 6.931, 6.094], [5.618, 2.246, 14.516], [4.473, 1.261, 10.212], [3.653, 2.658, 9.993], [8.958, 2.402, 9.901], [5.016, 5.768, 13.039], [2.628, 7.058, 8.677], [5.298, 7.05, 7.918], [6.586, 6.3, 8.51], [7.304, 9.963, 16.135], [7.691, 7.498, 8.575], [9.058, 6.434, 10.594], [1.378, 5.684, 6.914], [7.604, 9.158, 14.762], [6.423, 6.343, 13.717], [10.386, 2.74, 12.084], [7.503, 9.915, 13.356], [4.754, 1.205, 6.4], [3.985, 2.627, 6.737], [6.338, 10.257, 11.045], [0.497, 0.381, 11.02], [5.816, 10.239, 8.371], [1.142, 0.468, 6.182], [3.506, 9.798, 15.041], [9.658, 3.0, 8.622], [1.761, 1.214, 13.164], [2.437, 2.69, 6.189], [2.615, 4.942, 12.697], [10.167, 6.987, 8.369], [7.772, 5.681, 11.178], [4.242, 4.003, 10.795], [6.318, 7.894, 14.52], [7.506, 3.908, 5.275], [1.689, 8.498, 10.682], [5.176, 10.324, 9.905], [3.308, 9.922, 7.493], [7.992, 1.601, 12.12], [5.055, 7.336, 6.33], [0.6, 9.581, 10.085], [9.093, 7.532, 9.405], [6.604, 5.66, 10.032], [5.636, 1.304, 13.161], [9.596, 8.934, 10.01], [3.898, 5.281, 11.804], [1.452, 8.335, 6.589], [1.031, 9.946, 8.589], [3.064, 7.83, 10.058], [2.171, 2.402, 10.641], [5.306, 8.948, 6.107], [3.694, 6.651, 10.963], [5.601, 3.622, 17.266], [5.923, 6.235, 5.465], [10.247, 4.506, 8.775], [1.723, 9.815, 7.167], [6.281, 4.722, 6.036], [6.855, 5.044, 7.525], [4.933, 3.802, 6.108], [8.547, 2.899, 7.444], [9.44, 5.187, 6.371], [0.447, 2.175, 8.037], [0.943, 2.064, 6.468], [4.836, 10.209, 7.065], [1.201, 1.684, 11.78], [8.89, 2.729, 11.457], [0.084, 2.029, 19.659], [8.892, 8.695, 17.301], [0.586, 6.272, 24.662], [0.581, 8.714, 24.723], [9.336, 2.326, 24.3], [2.332, 6.322, 22.703], [4.081, 6.271, 24.66], [2.333, 1.074, 22.719], [2.332, 7.568, 24.292], [4.327, 8.054, 15.568], [9.227, 0.361, 18.094], [9.332, 9.046, 22.91], [5.816, 0.625, 18.812], [5.835, 2.326, 24.301], [4.723, 6.089, 16.115], [6.121, 1.546, 20.571], [2.089, 5.719, 18.599], [2.09, 6.149, 20.597], [5.829, 6.326, 22.702], [0.106, 3.977, 18.095], [0.585, 4.909, 23.185], [2.333, 3.792, 22.904], [7.584, 8.714, 24.725], [0.583, 3.471, 24.72], [7.43, 10.38, 21.046], [9.333, 7.57, 24.293], [8.014, 3.941, 18.168], [5.319, 1.317, 15.838], [6.947, 7.419, 20.563], [9.458, 5.961, 19.216], [4.19, 0.126, 21.001], [9.002, 7.093, 20.708], [4.083, 10.161, 23.201], [2.947, 7.991, 19.925], [9.336, 6.322, 22.706], [0.289, 5.885, 17.43], [7.584, 10.162, 23.203], [5.834, 3.797, 22.906], [7.584, 1.029, 24.678], [2.334, 2.324, 24.301], [0.583, 10.161, 23.202], [9.337, 3.792, 22.902], [7.586, 4.908, 23.183], [0.586, 1.027, 24.678], [4.081, 8.712, 24.721], [0.414, 1.961, 17.508], [4.084, 1.026, 24.677], [3.94, 5.272, 21.04], [5.354, 6.108, 18.882], [3.055, 2.705, 20.011], [9.315, 8.851, 19.585], [5.834, 9.05, 22.914], [7.587, 3.471, 24.716], [5.834, 1.078, 22.719], [5.832, 7.568, 24.292], [2.193, 0.05, 18.873], [9.243, 0.453, 20.183], [0.83, 5.127, 15.668], [4.083, 4.908, 23.184], [2.332, 9.047, 22.91], [0.566, 4.807, 21.046], [9.334, 1.073, 22.72], [2.438, 2.736, 17.186], [7.581, 6.274, 24.656], [0.475, 8.076, 17.68], [2.408, 1.039, 20.609], [0.632, 10.302, 20.99], [8.052, 2.171, 20.136], [4.082, 3.469, 24.717], [9.401, 3.878, 19.746], [1.171, 8.832, 19.422], [5.956, 5.492, 20.653], [3.836, 4.066, 18.496], [1.19, 9.674, 14.315], [4.289, 8.847, 17.414], [3.419, 0.592, 16.805], [7.153, 2.688, 14.88], [5.669, 3.475, 20.107], [7.336, 1.864, 17.071], [9.456, 2.359, 16.261], [0.573, 7.504, 20.849], [7.094, 8.035, 17.903], [8.995, 6.62, 16.768], [7.352, 6.605, 12.425], [4.453, 3.332, 14.41], [8.214, 4.203, 11.745], [9.106, 8.676, 15.121], [6.895, 5.627, 17.106], [9.301, 3.967, 14.489], [2.994, 4.969, 14.873], [2.741, 7.239, 14.812], [7.888, 4.992, 21.062], [5.431, 8.713, 19.332], [1.236, 0.504, 16.348]]}, "structure_after_r2SCAN": {"cell_angstrom": [10.5, 10.5, 30.0], "elements": "O Si O Si O O Si Si O Si O Si O O O O Si O O O O Si Si O O O Si O O O O O Si O O O O Si O O O O Si O O Si Si Si O O O Si O O Si O O O O O O Si Si O O O O O Si Si Si Si O Hf O O Hf O O O Hf Hf O O O Hf O Hf O Hf O O Hf O O O O Hf O O O O O Hf Hf O O Hf Hf O O Hf Hf O Hf O O Hf O O O O O O O O Hf O Hf O Hf O O O O O O Hf O O O Hf Hf Hf Th Sr O Th O O Th O O O O O O O O Th Sr Th O O Th O", "tags": "0011100001111100010101111001100101010111011010111111001101100000000000111122222221121211112122221211111121212222222221211112222111221212111121111111111111111111111111", "positions_angstrom": [[10.264, 2.8, 5.552], [2.263, 7.018, 7.097], [6.834, 5.0, 14.583], [6.785, 0.356, 12.44], [4.196, 8.965, 10.04], [3.798, 2.827, 8.342], [10.419, 5.594, 7.592], [8.931, 3.667, 6.061], [3.517, 6.931, 6.094], [5.161, 1.87, 14.536], [4.423, 1.163, 10.184], [3.612, 2.558, 9.957], [8.952, 2.3, 9.864], [4.784, 5.457, 12.899], [2.628, 7.058, 8.677], [5.298, 7.05, 7.918], [6.586, 6.3, 8.51], [6.658, 9.38, 16.089], [7.691, 7.498, 8.575], [8.991, 6.38, 10.602], [1.378, 5.684, 6.914], [7.102, 8.69, 14.718], [6.165, 6.003, 13.577], [10.339, 2.662, 12.036], [7.29, 9.653, 13.411], [4.754, 1.205, 6.4], [3.985, 2.627, 6.737], [6.376, 10.198, 11.007], [0.476, 0.295, 11.069], [5.816, 10.239, 8.371], [1.142, 0.468, 6.182], [3.173, 9.211, 14.79], [9.658, 3.0, 8.622], [1.704, 1.202, 13.166], [2.437, 2.69, 6.189], [2.34, 4.694, 12.379], [10.167, 6.987, 8.369], [7.714, 5.556, 11.144], [4.202, 3.9, 10.692], [5.858, 7.512, 14.313], [7.506, 3.908, 5.275], [1.701, 8.485, 10.688], [5.185, 10.263, 9.905], [3.308, 9.922, 7.493], [8.017, 1.447, 12.227], [5.055, 7.336, 6.33], [0.597, 9.543, 10.076], [9.081, 7.488, 9.425], [6.569, 5.601, 9.982], [5.571, 1.156, 13.105], [9.606, 8.879, 10.038], [3.704, 5.118, 11.678], [1.452, 8.335, 6.589], [1.031, 9.946, 8.589], [3.065, 7.789, 10.067], [2.121, 2.283, 10.575], [5.306, 8.948, 6.107], [3.606, 6.571, 10.948], [4.79, 2.807, 17.23], [5.923, 6.235, 5.465], [10.247, 4.506, 8.775], [1.723, 9.815, 7.167], [6.281, 4.722, 6.036], [6.855, 5.044, 7.525], [4.933, 3.802, 6.108], [8.547, 2.899, 7.444], [9.44, 5.187, 6.371], [0.447, 2.175, 8.037], [0.943, 2.064, 6.468], [4.836, 10.209, 7.065], [1.168, 1.65, 11.766], [8.842, 2.591, 11.431], [-0.567, 1.07, 19.654], [8.331, 7.613, 17.183], [-0.064, 5.192, 24.543], [-0.069, 7.634, 24.605], [8.686, 1.246, 24.182], [1.682, 5.241, 22.584], [3.432, 5.191, 24.542], [1.683, -0.007, 22.6], [1.682, 6.487, 24.174], [3.847, 7.422, 15.32], [8.868, -0.712, 18.016], [8.682, 7.966, 22.791], [5.016, -0.255, 18.662], [5.185, 1.246, 24.182], [4.212, 5.453, 15.816], [5.379, 0.562, 20.439], [1.46, 4.691, 18.56], [1.437, 5.227, 20.526], [5.18, 5.245, 22.584], [-0.556, 2.929, 17.94], [-0.065, 3.828, 23.066], [1.683, 2.711, 22.785], [6.934, 7.634, 24.606], [-0.066, 2.39, 24.601], [6.746, 9.409, 20.899], [8.683, 6.489, 24.175], [7.356, 3.091, 18.033], [4.777, 0.734, 15.624], [6.332, 6.416, 20.419], [8.913, 4.964, 19.144], [3.54, -1.129, 20.906], [8.385, 6.076, 20.617], [3.433, 9.08, 23.082], [2.272, 7.007, 19.755], [8.686, 5.241, 22.588], [-0.279, 4.872, 17.4], [6.934, 9.082, 23.085], [5.185, 2.716, 22.787], [6.935, -0.052, 24.559], [1.684, 1.243, 24.183], [-0.067, 9.08, 23.083], [8.687, 2.712, 22.783], [6.937, 3.828, 23.064], [-0.063, -0.054, 24.559], [3.431, 7.632, 24.603], [-0.208, 0.845, 17.423], [3.435, -0.054, 24.558], [3.308, 4.258, 20.917], [4.68, 5.198, 18.766], [2.948, 1.439, 20.189], [8.659, 7.826, 19.496], [5.184, 7.97, 22.795], [6.937, 2.39, 24.597], [5.184, -0.003, 22.6], [5.183, 6.488, 24.174], [1.495, -0.906, 18.712], [8.609, -0.56, 20.077], [0.374, 4.27, 15.609], [3.433, 3.827, 23.066], [1.682, 7.966, 22.792], [-0.048, 3.8, 20.935], [8.684, -0.008, 22.602], [1.82, 1.655, 17.444], [6.932, 5.193, 24.537], [-0.137, 7.039, 17.596], [1.848, -0.082, 20.512], [-0.009, 9.277, 20.892], [7.348, 1.095, 19.783], [3.433, 2.389, 24.599], [8.767, 2.881, 19.611], [0.501, 7.872, 19.295], [5.36, 4.532, 20.514], [3.166, 3.055, 18.618], [1.035, 9.411, 13.829], [3.66, 8.055, 17.204], [2.945, -0.196, 16.715], [6.538, 2.46, 15.21], [5.191, 2.557, 19.975], [6.707, 1.039, 17.122], [8.822, 1.307, 16.188], [-0.063, 6.544, 20.781], [6.428, 7.114, 17.66], [8.421, 5.593, 16.682], [7.182, 6.399, 12.392], [4.005, 2.928, 14.277], [8.118, 4.048, 11.646], [8.455, 7.918, 15.13], [6.152, 4.668, 16.847], [8.784, 3.259, 14.672], [2.435, 4.448, 14.59], [2.248, 6.681, 14.532], [7.283, 3.983, 20.946], [4.774, 7.68, 19.142], [0.784, -0.313, 16.076]]}, "run_times": ["melt and quench of 2 cells with the learned potential PET-MAD, 64 runs (166 atoms): 2,112 to 5,669 s each on 4 vCPUs (AMD EPYC, Intel Xeon).", "r²SCAN relaxation, 128 runs (166 atoms): 172 to 1,540 s each on 16 vCPUs (AMD EPYC, Intel Xeon).", "HSE06 single point, 4 runs (166 atoms): 456 to 964 s each on 16 vCPUs (AMD EPYC, Intel Xeon)."]}